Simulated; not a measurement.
{"formula": "La2IrGa7", "space_group": "P-4m2", "property": "Mössbauer parameters", "of": {"nucleus": "193Ir"}, "method": {"name": "r²SCAN", "program": "dft", "known_error": "These runs use's own PAW data, which differ from the ground state's."}, "notes": ["Spin–orbit coupling is left out, which can move the gradients at and beside Ir. In our tests it moved some heavy elements' by next to nothing, and Bi's in Bi₂Se₃ by over half."], "structure": {"cell": {"a": 4.307, "c": 10.635}, "sites": [["La", "2g", 0, 0.5, 0.2448], ["Ir", "1a", 0, 0, 0], ["Ga", "1b", 0.5, 0.5, 0], ["Ga", "1c", 0.5, 0.5, 0.5], ["Ga", "1d", 0, 0, 0.5], ["Ga", "2g", 0, 0.5, 0.6367], ["Ga", "2g", 0, 0.5, 0.8746]], "relaxed_in": "r²SCAN", "starting_structure": "a calculated one from the Alexandria database"}, "values": {"sites": {"Ir": {"isomer_shift_mm_per_s": -0.19, "quadrupole_splitting_mm_per_s": -2.33, "Vzz_1e21_V_per_m2": -15.1, "asymmetry": 0, "Vzz_axis": "along c"}}}, "ground_state": {"method": "r²SCAN", "program": "dft", "energy_above_hull_meV_per_atom": 85, "magnetic_order": "none"}, "notes_on_the_results": {"notes": ["The parameters are for atoms at rest. Velocities are for the γ ray of 73 keV. The splitting has the sign of eQVzz, for the ground level's tabulated quadrupole moment Q of +751 mb (Stone, IAEA, INDC(NDS)-0833, 2021).", "By Löwdin's projections in the DFT code, Ir's d orbitals hold 8.13 electrons, and dxy + dx²−y² − (dxz + dyz)/2 − dz² is +0.07, with z along the axis of Vzz. These counts move charge from anions to cations, so they compare only between sites with like neighbours, and to about 0.03 electron. A positive imbalance makes Vzz more positive, but uneven p orbitals, which aren't counted, often outweigh it.", "The isomer shift is against Ir metal, from the density at the nucleus by a straight line that is fitted to the measured shifts of 7 sites. So few sites make the known error itself unsure, and five of them are complex ions, which we calculated in salts of our own choice."]}, "run_times": {"this_property": ["r²SCAN single point with electric field gradients (10 atoms, 1,960 k-points): 2.0 min on 4 vCPUs (Intel Xeon).", "r²SCAN single point with electric field gradients on a coarser k-mesh as a check (10 atoms, 968 k-points): 50 s on 4 vCPUs (Intel Xeon).", "r²SCAN single point (10 atoms, 432 k-points): 62 s on 4 vCPUs (Intel Xeon).", "Together these used 15 vCPU-minutes."]}}